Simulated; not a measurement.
{"property": "core-level binding energies and their shifts (XPS)", "surface": "bare Mo(110)", "species": "MoOCl4 (tetrachlorooxomolybdenum), after a reaction on the surface. It is split into ClMoO (bonded to the surface's Mo) and 3 × Cl (bonded to the surface's Mo). Within the adsorbate 3 Mo–Cl bonds opened.", "structure_from": "r²SCAN+rVV10 in our DFT code relaxed it, after a search with a learned potential. That search was for the whole adsorbate and met this product on the way, so other products may lie lower, and the barrier to it wasn't calculated. In that functional it lies at -8.74 eV from the clean slab and the free adsorbate.", "series": ["Core levels of the products of the adsorption of compounds of Mo on bare Mo(110), changing the ligands", "Core levels of the products of the adsorption of MoOCl4 on the close-packed faces of bare metals, changing the metal", "Core levels of the products of the adsorption of MoOCl4 on the metals, nitrides and oxides that meet in selective deposition, changing the surface"], "slab": "The slab was cut from the bulk crystal, with 4 atomic layers. The lowest 2 are held at the bulk's places. Here its cell has 65 Mo, O and 4 Cl in all, on 1.12 nm², which makes 0.89 of the added species per nm².", "definition": "A binding energy is the energy that takes one electron out of that atom's core shell, with the other electrons relaxed and the nuclei held, as in the main line of an X-ray photoelectron spectrum (XPS). It counts from the Fermi level. For a shift from a gas, the clean face's work function is added. A shift is this line less the other, so that a positive one is a higher binding energy. Its initial-state part is the change in the depth of the shell's Kohn–Sham level without a hole, and its final-state part is the rest, which is negative where the hole is better screened. Satellites, multiplets and vibrations are left out.", "method": "Plane-wave PAW DFT in VASP 6.6.1, in r²SCAN, RPBE and PBEsol, all on that one structure, with a cutoff of 450 eV, real-space projectors, Gaussian smearing of 0.15 eV, a Γ-centred 3×3 mesh, and the Coulomb kernel cut off across the vacuum. The PAW files are Mo_sv, O and Cl_GW. Each energy is the difference of two self-consistent total energies, with and without the hole (ΔSCF). The hole is spherical and has no spin, and the rest of the core is frozen. The runs have no spin. The electron goes to the Fermi level. Our own classical correction, for a charge and its mirror image with the calculated dipole, takes out the repulsion of the hole's periodic images. Charges are Bader's, from critic2, and count the hole's own. They're only a rough guide to a shift, since a hole makes its atom's basin swell, and the border between two atoms of one element moves easily. So a species' gain of Bader electrons overstates what the hole draws from the slab, most of all where its atom is bonded to the surface. A bond here is a distance within about 0.4 Å of the sum of two covalent radii.", "scale": "The calculation gives only differences, so each functional is made to match one measured line of each element, which no shift depends on: Mo 3d5/2 at 227.9 eV from the Fermi level in molybdenum (as given by the X-Ray Data Booklet); Cl 2p3/2 at 207.39 eV in HCl gas (as given by Beach, 1985); O 1s at 539.9 eV in H2O gas (as given by Ozaki et al., 2016).", "known_errors": "Our lab check was on faces of metals, clean and with atoms or small molecules. r²SCAN missed 19 measured shifts of the substrate's own top atoms by 0.07 eV on average, or 20% of their mean size (RPBE by 0.06 eV and PBEsol by 0.06 eV), and by 0.1 at most, and had the right sign in 15 of the 15 of 0.2 eV or more. It missed 34 binding energies by 0.20 eV on average, or 0.05% (RPBE by 0.26 eV and PBEsol by 0.27 eV), and by 0.7 at most. In a change of those from one species or surface to another it missed by 0.29 eV, or 23% of the changes' mean size. That met our own marks. It had no case like this one, with such a species on this sort of substrate, so these values' errors may be larger. A transition metal's own line in a compound is less sure: r²SCAN missed 6 measured shifts of Ti, Cr, Fe and Co between gases by 0.45 eV on average, or 18% (HSE06 by 0.30 eV). On the molecules by which we chose the PAW files, r²SCAN's shifts differed on average from those of all-electron PySCF, whose whole core relaxes, by 0.17 eV for Mo (3%; 4 molecules; 0.04 eV in the final-state part alone), 0.09 eV for Cl (3%; 7 molecules; 0.03 eV in the final-state part alone) and 0.03 eV for O (2%; 8 molecules; 0.05 eV in the final-state part alone). In tests on Al, Cu or Ru, a line moved by 0.02 eV on average and 0.07 at most with the holes twice as far apart, at the same coverage (6 holes, in PBEsol); by 0.01 eV on average and 0.02 at most with a finer k-mesh (6 holes, in PBEsol); by 0.04 eV on average and 0.14 at most with a cutoff of 600 eV and exact projectors (6 holes, in r²SCAN). At the top of a tall species the holes' distance moved one by 0.11 eV. No thicker slab of a metal was tested. No shift of a surface species from a free molecule was checked against measurements, and such a one also has the error of the face's vacuum level. The lines are for this coverage, and include the field of the species in the other cells. In three PBEsol tests outside metals, a quarter of the coverage moved a line by 0.14 to 0.37 eV, or 14 to 27% of the species' change to the vacuum level. A line also depends on its structure: bonds 0.02 Å shorter moved one molecule's Hf 4f by 0.22 eV.", "substrate": {"about": "Its own lines are of a hole in a supercell of 64 atoms of the bulk crystal, at the slab's calculated lattice. The scales' crystals have lattices of their own, so even a pure metal's line can differ a little from the one that sets its scale.", "binding_energy_eV": {"Mo 3d5/2": {"r²SCAN": 227.9, "RPBE": 227.9, "PBEsol": 227.9}}, "clean_face's_work_function_eV": {"r²SCAN": 4.63, "RPBE": 4.45, "PBEsol": 4.74}, "work_function_with_the_species_in_r²SCAN_eV": 4.31}, "lines": [{"line": "Mo 3d5/2", "atom": "Mo1", "which_is": "Mo in ClMoO, bonded to O and Cl, and to 3 Mo of the surface", "atoms_like_it_with_itself": 1, "bond_lengths_ang": {"O": [2.08], "Cl": [2.38], "surface Mo": [2.37, 2.51, 2.79]}, "height_over_the_clean_face's_outermost_heavy_atom_ang": 1.9, "binding_energy_eV": {"r²SCAN": 227.49, "RPBE": 227.49, "PBEsol": 227.51}, "shifts": [{"from": "the substrate's own line", "eV": {"r²SCAN": -0.4, "RPBE": -0.41, "PBEsol": -0.39}, "initial-state_part_in_r²SCAN_eV": -0.17, "final-state_part_in_r²SCAN_eV": -0.23}, {"from": "free MoOCl4's Mo bonded to O and 4 Cl", "eV": {"r²SCAN": -7.95, "RPBE": -7.62, "PBEsol": -7.28}, "initial-state_part_in_r²SCAN_eV": -4.52, "final-state_part_in_r²SCAN_eV": -3.43}], "in_r²SCAN": {"bader_charge_without_and_with_the_hole_e": [0.57, 0.24], "species'_gain_of_bader_electrons_with_the_hole": 1.26, "correction_for_the_hole's_images_already_included_eV": 0.0}}, {"line": "Cl 2p3/2", "atom": "Cl2", "which_is": "Cl, bonded to 3 Mo of the surface", "atoms_like_it_with_itself": 3, "bond_lengths_ang": {"surface Mo": [2.51, 2.57, 2.6]}, "height_over_the_clean_face's_outermost_heavy_atom_ang": 2.0, "binding_energy_eV": {"r²SCAN": 199.32, "RPBE": 199.35, "PBEsol": 199.39}, "shifts": [{"from": "free MoOCl4's Cl bonded to Mo", "eV": {"r²SCAN": -1.83, "RPBE": -1.89, "PBEsol": -1.68}, "initial-state_part_in_r²SCAN_eV": 0.51, "final-state_part_in_r²SCAN_eV": -2.34}], "in_r²SCAN": {"bader_charge_without_and_with_the_hole_e": [-0.64, -0.11], "species'_gain_of_bader_electrons_with_the_hole": 0.54, "correction_for_the_hole's_images_already_included_eV": -0.01}}, {"line": "O 1s", "atom": "O3", "which_is": "O in ClMoO, bonded to Mo, and to 3 Mo of the surface", "atoms_like_it_with_itself": 1, "bond_lengths_ang": {"Mo": [2.08], "surface Mo": [2.11, 2.13, 2.19]}, "height_over_the_clean_face's_outermost_heavy_atom_ang": 1.4, "binding_energy_eV": {"r²SCAN": 530.78, "RPBE": 530.86, "PBEsol": 531.09}, "shifts": [{"from": "free MoOCl4's O bonded to Mo", "eV": {"r²SCAN": -3.71, "RPBE": -3.61, "PBEsol": -3.28}, "initial-state_part_in_r²SCAN_eV": -1.23, "final-state_part_in_r²SCAN_eV": -2.48}], "in_r²SCAN": {"bader_charge_without_and_with_the_hole_e": [-1.17, -0.8], "species'_gain_of_bader_electrons_with_the_hole": 0.75, "correction_for_the_hole's_images_already_included_eV": 0.0}}, {"line": "Cl 2p3/2", "atom": "Cl4", "which_is": "Cl in ClMoO, bonded to Mo, and to Mo of the surface", "atoms_like_it_with_itself": 1, "bond_lengths_ang": {"Mo": [2.38], "surface Mo": [2.56]}, "height_over_the_clean_face's_outermost_heavy_atom_ang": 2.7, "binding_energy_eV": {"r²SCAN": 198.84, "RPBE": 198.89, "PBEsol": 198.93}, "shifts": [{"from": "free MoOCl4's Cl bonded to Mo", "eV": {"r²SCAN": -2.31, "RPBE": -2.35, "PBEsol": -2.14}, "initial-state_part_in_r²SCAN_eV": -0.15, "final-state_part_in_r²SCAN_eV": -2.16}], "in_r²SCAN": {"bader_charge_without_and_with_the_hole_e": [-0.62, -0.07], "species'_gain_of_bader_electrons_with_the_hole": 0.72, "correction_for_the_hole's_images_already_included_eV": -0.01}}, {"line": "Mo 3d5/2", "atom": "Mo5", "which_is": "surface Mo bonded to 10 Mo, and to O and Mo of the species", "atoms_like_it_with_itself": 1, "bond_lengths_ang": {"Mo": "2.63 to 3.21", "species O": [2.13], "species Mo": [2.37]}, "height_over_the_clean_face's_outermost_heavy_atom_ang": 0.0, "binding_energy_eV": {"r²SCAN": 227.74, "RPBE": 227.73, "PBEsol": 227.73}, "shifts": [{"from": "the substrate's own line", "eV": {"r²SCAN": -0.16, "RPBE": -0.16, "PBEsol": -0.17}, "initial-state_part_in_r²SCAN_eV": -0.21, "final-state_part_in_r²SCAN_eV": 0.05}], "in_r²SCAN": {"bader_charge_without_and_with_the_hole_e": [0.25, -0.22], "correction_for_the_hole's_images_already_included_eV": 0.0}}, {"line": "Mo 3d5/2", "atom": "Mo6", "which_is": "surface Mo bonded to 10 Mo, and to Mo and Cl of the species", "atoms_like_it_with_itself": 2, "bond_lengths_ang": {"Mo": "2.72 to 3.21", "species Mo": [2.51], "species Cl": [2.66]}, "height_over_the_clean_face's_outermost_heavy_atom_ang": 0.1, "binding_energy_eV": {"r²SCAN": 227.85, "RPBE": 227.83, "PBEsol": 227.83}, "shifts": [{"from": "the substrate's own line", "eV": {"r²SCAN": -0.05, "RPBE": -0.07, "PBEsol": -0.07}, "initial-state_part_in_r²SCAN_eV": 0.02, "final-state_part_in_r²SCAN_eV": -0.07}], "in_r²SCAN": {"bader_charge_without_and_with_the_hole_e": [0.2, -0.26], "correction_for_the_hole's_images_already_included_eV": 0.0}}, {"line": "Mo 3d5/2", "atom": "Mo7", "which_is": "surface Mo bonded to 10 Mo, and to Cl of the species", "atoms_like_it_with_itself": 8, "bond_lengths_ang": {"Mo": "2.63 to 3.20", "species Cl": [2.51]}, "height_over_the_clean_face's_outermost_heavy_atom_ang": 0.0, "binding_energy_eV": {"r²SCAN": 227.72, "RPBE": 227.71, "PBEsol": 227.72}, "shifts": [{"from": "the substrate's own line", "eV": {"r²SCAN": -0.18, "RPBE": -0.18, "PBEsol": -0.17}, "initial-state_part_in_r²SCAN_eV": -0.07, "final-state_part_in_r²SCAN_eV": -0.11}], "in_r²SCAN": {"bader_charge_without_and_with_the_hole_e": [0.16, -0.27], "range_of_the_like_atoms'_initial-state_shifts_from_this_one_eV": [-0.03, 0.11], "correction_for_the_hole's_images_already_included_eV": 0.0}}, {"line": "Mo 3d5/2", "atom": "Mo8", "which_is": "surface Mo bonded to 10 Mo, and to O of the species", "atoms_like_it_with_itself": 2, "bond_lengths_ang": {"Mo": "2.58 to 3.20", "species O": [2.11]}, "height_over_the_clean_face's_outermost_heavy_atom_ang": 0.1, "binding_energy_eV": {"r²SCAN": 227.91, "RPBE": 227.89, "PBEsol": 227.89}, "shifts": [{"from": "the substrate's own line", "eV": {"r²SCAN": 0.02, "RPBE": -0.01, "PBEsol": -0.01}, "initial-state_part_in_r²SCAN_eV": 0.14, "final-state_part_in_r²SCAN_eV": -0.12}], "in_r²SCAN": {"bader_charge_without_and_with_the_hole_e": [0.3, -0.15], "range_of_the_like_atoms'_initial-state_shifts_from_this_one_eV": [0.0, 0.09], "correction_for_the_hole's_images_already_included_eV": 0.0}}], "agreement_of_the_functionals": {"shifts_whose_sign_they_agree_on": 7, "shifts_whose_sign_they_disagree_on": 0, "other_shifts_within_0.1_eV_of_zero_in_one_or_more": 2, "their_mean_span": "0.18 eV, or 10% of the shifts' mean size"}, "clean_face's_top_atoms'_binding_energies_in_r²SCAN_eV": ["Mo bonded to 10 Mo, 0.0 Å deep: 227.71", "Mo bonded to 14 Mo, 2.1 Å deep: 228.03"], "structure": {"about": "In Å, with z along the outward normal. The atoms with lines are numbered, and the rest of the species and the slab's nearest atoms follow.", "cell_ang": [[10.891, 0.0, 0.0], [-3.63, 10.268, 0.0], [0.0, 0.0, 20.0]], "atoms": ["Mo1 0.00 0.00 0.00", "Cl2 5.34 2.31 0.09", "O3 0.56 -1.95 -0.48", "Cl4 -1.54 1.61 0.83", "Mo5 -0.84 -1.16 -1.89", "Mo6 1.13 1.37 -1.77", "Mo7 6.61 1.38 -1.86", "Mo8 2.05 -1.20 -1.78", "Cl 5.96 -2.04 0.09", "Cl 1.52 3.23 0.09", "Mo 0.23 -3.68 -1.78", "Mo 0.15 4.02 -1.84", "Mo 4.63 -1.13 -1.83", "Mo 2.89 4.02 -1.87", "Mo -1.65 1.44 -1.73", "Mo 5.61 3.99 -1.83", "Mo 5.68 -3.71 -1.85", "Mo 7.42 -1.18 -1.84", "Mo 3.87 1.36 -1.84", "Mo 7.45 2.69 -3.98", "Mo -1.64 -2.47 -4.05", "Mo 5.63 0.13 -3.99", "Mo 0.18 0.13 -4.01", "Mo 1.08 -2.44 -3.99", "Mo 2.99 -3.77 -1.90", "Mo 2.89 0.13 -4.02", "Mo 2.02 2.71 -4.01", "Mo -2.53 0.13 -4.04", "Mo 3.82 -2.44 -4.00", "Mo -2.46 -3.80 -1.93", "Mo 4.73 2.70 -3.99", "Mo -0.71 2.69 -3.98", "Mo 8.36 4.03 -1.88"]}, "run_times": ["the ground state of a slab in VASP, in PBEsol and then RPBE and then r²SCAN (70 atoms): 2,849 s on 16 vCPUs (AMD EPYC).", "a core hole of a slab in VASP, in PBEsol and then RPBE and then r²SCAN, 8 runs (70 atoms): 2,328 to 3,789 s each on 16 vCPUs (AMD EPYC, Intel Xeon)."]}